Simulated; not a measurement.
{"formula": "Zr2TiTe6", "space_group": "C2/m", "property": "plasma frequency and Fermi velocity", "method": {"name": "r²SCAN+rVV10", "program": "The DFT code and BoltzTraP2 26.3.1", "known_error": "In our tests on 28 metals, its plasma frequencies missed the measured ones by 13% in the median and were mostly too high, most of all in the magnets Fe and FeSn, at 1.7 and 2.6 times the measured."}, "notes": ["BoltzTraP2 interpolated the bands from 15202 irreducible k-points. The sums over the Fermi surface are at 300 K, without spin–orbit coupling. The plasma frequency is Drude's, unscreened. All electrons are taken to have one mean free path λ, which isn't calculated. Correlations that make electrons heavier are left out."], "structure": {"cell": {"a": 15.026, "b": 3.92, "c": 9.538, "beta": 107.63}, "sites": [["Zr", "4i", 0.3342, 0, 0.6692], ["Ti", "2a", 0, 0, 0], ["Te", "4i", 0.0203, 0, 0.3015], ["Te", "4i", 0.3116, 0, 0.3554], ["Te", "4i", 0.3638, 0, 0.9816]], "relaxed_in": "r²SCAN+rVV10", "starting_structure": "a calculated one from the Alexandria database"}, "values": {"plasma_frequency_eV": 2.09, "rms_fermi_velocity_1e5_m_per_s": 4.11, "resistivity_times_mean_free_path_1e-16_ohm_m2": 50.7, "lowest_plasma_frequency_eV": 1.38, "highest_plasma_frequency_eV": 2.41, "resistivity_times_mean_free_path_along_best_axis_1e-16_ohm_m2": 40.0, "resistivity_times_mean_free_path_along_worst_axis_1e-16_ohm_m2": 93.9}, "ground_state": {"method": "r²SCAN+rVV10", "program": "dft", "energy_above_hull_meV_per_atom": 12, "magnetic_order": "none"}, "notes_on_the_results": {"notes": ["The plasma frequency is 2.41 eV along b, 2.33 at 25° from the normal to the ab plane and 1.38 along [10−1], with a root mean square of 2.09. On their own k-mesh, these sums have 0.30 states per eV and atom at the Fermi level.", "The resistivity times λ is 40.0 × 10⁻¹⁶ Ω m² along b, 42.4 at 24° from the normal to the ab plane and 93.9 at 3° from [10−1], with a harmonic mean of 50.7."]}, "run_times": {"this_property": ["r²SCAN+rVV10 single point with band energies, 21 runs (9 atoms, 180 k-points): from 14 s (bands at 82 k-points) to 74 s (bands at 1,689 k-points) on 16 vCPUs (AMD EPYC), summing to 14 min.", "BoltzTraP2, band interpolation and Boltzmann transport, 4 runs (9 atoms, 5 bands): from 4 s (82 irreducible k-points) to 23 s (1,828 irreducible k-points) on 4 vCPUs (AMD EPYC), summing to 37 s.", "BoltzTraP2, band interpolation and Boltzmann transport, 2 runs (9 atoms, 5 bands): 51 s (4,606 irreducible k-points) and 16 min (15,202 irreducible k-points) on 32 vCPUs (AMD EPYC).", "Together these used 13 vCPU-hours."]}}